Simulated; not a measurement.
{"formula": "YTaO4", "space_group": "C2/c", "property": "point defect", "of": {"defect": "Mg on Y's site"}, "method": {"name": "r²SCAN supercell at one k-point, searched from several starting structures in PBEsol, relaxed in VASP, given its energies by single points in our DFT code, corrected for its size, and set against HSE06's band edges", "program": "VASP 6.6.1 for the supercells' structures, with our DFT code for their energies, our DFT code for the band edges and the permittivity, and pydefect 0.10.1 for the correction", "known_error": "Twenty-four acceptors' levels were 0.26 eV from measured ones on average, and mostly too deep; formation energies were 0.5 eV off for Schottky and Frenkel pairs, nearly all in halides, and a like calculation of neutral oxygen vacancies was 0.8 eV off. All those tests but the oxygen vacancies' had VASP's energies for the supercells, and not our DFT code's. The cells weren't relaxed again in our DFT code, which would usually change the energies only slightly."}, "notes": ["Charges from +3 to −1 were calculated, in a supercell of 60 atoms whose images lie 9.8 Å apart. There, at one mean-value k-point, away from Γ, VASP relaxed 17 defect structures with PBEsol, and then, with r²SCAN, the best at each charge that the defect held. A relaxation stops, often at its first step in the second functional, once it is predicted to gain under 4 meV more in the first or 8 meV in the second, and that gain is counted. One that runs out of steps may have up to 50 meV left. The size correction (after Kumagai and Oba) uses a static permittivity of 13 to 29 by axis.", "This Mg has no valence electron left to give once the defect's charge is −1, so at +3 the further holes are on the host's atoms, some of which may have formed a new bond. Only the nearest neighbours are listed, so longer bonds may be left out. In such a compound of Ta, HSE06's gap may be too wide as well as too narrow, and the levels' depths err with it. The edges' error also passes into the formation energies of charged states, and of those with a shallow or localised carrier.", "The remaining notes are on the crystal's structure and ground state.", "In a wide-gap oxide of Ti, V, Nb, Ta, Mo or W, the gap in r²SCAN is typically 0 to 15% below the measured edge of absorption, by our tests."], "caution": "Some of these results are doubtful; see the notes after them.", "values": {"host_band_gap_eV": 5.71, "stable_charges": null, "transition_levels": [{"charges": "+3/-1", "above_valence_band_eV": null, "below_conduction_band_eV": null}], "formation_energy_with_fermi_level_at_valence_band_top_eV": {"+3": null, "+2": null, "+1": null, "-1": 3.49}, "formation_energy_with_fermi_level_in_mid_gap_eV": 0.63, "growth_for_these_energies": {"favours_the_defect": "most", "chemical_potentials_from_elements_at_0_K_eV": {"Mg": -4.99, "Y": -8.64}, "in_equilibrium_with": ["O₂ gas at 1000 K and 1 bar", "solid Mg₄Ta₂O₉ from the Materials Project", "solid MgTa₂O₆ from the Materials Project"]}}, "structure": {"cell": {"a": 6.99, "b": 10.966, "c": 5.06, "beta": 130.65}, "sites": [["Y", "4e", 0, 0.1314, 0.25], ["Ta", "4e", 0, 0.6018, 0.25], ["O", "8f", 0.1575, 0.2903, 0.6607], ["O", "8f", 0.2426, 0.4686, 0.2118]], "relaxed_in": "r²SCAN", "starting_structure": "a calculated one from the Materials Project"}, "ground_state": {"method": "r²SCAN", "program": "our DFT code", "energy_above_hull_meV_per_atom": 0, "magnetic_order": "none"}, "notes_on_the_results": {"notes": ["Aligned by the mean electrostatic potential, HSE06's valence-band top lies 0.72 eV below r²SCAN's, and its conduction-band bottom 0.36 eV above r²SCAN's, whose gap is 4.63 eV with the supercell's settings. These values leave out spin–orbit coupling, which hardly changes the ground state's gap. Unless it is said below, a deep level stays put while those edges move, so its depth changes by that edge's shift.", "The formation energies and levels are from single points in our DFT code with r²SCAN, at the same k-point, on the structures that VASP relaxed: the perfect cell's and the defect's at charges of +3, +2, +1 and −1, and also as the trapped hole distorts it. The elements' energies are our DFT code's too, as the chemical potentials are. The structures, the spins, the orbitals that decide which states count and the relaxation that follows a capture are VASP's. So are r²SCAN's own gap and band edges above.", "At a charge of −1, it has 6 O at 2.11 to 2.45 Å, where Y had 8 O at 2.29 to 2.45 Å (of which 2 O are now 2.81 Å away), and lies 0.3 Å off the site. At a charge of +3, it has 6 O at 2.00 to 2.22 Å, where Y had 8 O at 2.29 to 2.45 Å (of which 2 O are now 2.75 to 3.00 Å away), and lies 0.7 Å off the site, and one O atom has moved 1.9 Å off its site.", "At a charge of +1 it or the atoms near it can rearrange, but the best such structure that was found didn't come out stable: it has 6 O at 1.98 to 2.27 Å, where Y had 8 O at 2.29 to 2.45 Å (of which 2 O are now 2.85 to 2.96 Å away), and lies 0.5 Å off the site, and one O atom has moved 1.6 Å off its site.", "The following capture's numbers are only for information, and aren't settled, since one of its two states is never stable. At a charge of 0 the defect can capture an electron from the conduction-band bottom, which frees 4.83 eV. The atoms then move, by 3.8 amu^½ Å in mass-weighted distance, and give 1.35 eV to phonons, so the emission peaks at 3.47 eV. Of that relaxation, 0.35 eV is the correction for the cell's size, mostly for the ions' polarisation beyond it. The motion and its forces are only those within the cell. By the forces that set off that motion, the phonons' mean energy is 45 meV, and so the Huang–Rhys factor is 30. That makes the band 0.58 eV wide at half its height in the cold, and 0.69 eV at 300 K. The two states' parabolas cross 2.2 eV up, which is the classical barrier to capture without light. Any error in HSE06's gap passes into these energies. This capture is at the level (0/−1), 0.89 eV above the valence-band top and 4.83 eV below the conduction-band bottom. That isn't among the levels above, since the state at a charge of 0 misses being stable by 0.01 eV where it comes nearest. In that state the hole traps itself. It is shared by two O, which close from 2.82 to 2.42 Å and hold 51% and 32% of its orbital. Stiff modes rule the phonons' mean energy, so the Huang–Rhys factor is a lower bound. The electron is taken from its band's edge, though by this method it first traps itself in this crystal, by 0.62 eV, which would lower the zero-phonon line by as much. In our tests in GaN, this method's emission peaks were 0.15 to 0.9 eV too low.", "With the Fermi level at the valence-band top, the formation energy is 2.60 eV at a charge of 0. By these runs that charge is never stable.", "O₂ is taken as no richer than at 1000 K and 1 bar, and all else is at 0 K. With the Fermi level near enough to the valence-band top, or less than 2.22 eV below the conduction-band bottom, its energy is below zero, so it would form until it had pushed the Fermi level back.", "Another form of this crystal is 4 meV per atom lower, so this one may be unstable to a distortion that this supercell can't hold.", "With two or more holes, this defect may have a lower structure than the search found, since two O atoms can then bond, and not every pair was tried. So the values that this is likeliest to change aren't given, and the others are for the structures that were found.", "At one or more charges, the potentials at the distant atoms, on which the correction for the supercell's size is aligned, disagree among themselves. So that correction is unusually uncertain there, and the values that it's likeliest to spoil aren't given."]}, "run_times": {"this_property": ["Our DFT code, r²SCAN single point, 7 runs: from 6 s (60 atoms, 1 k-point) to 51 s (60 atoms, 1 k-point, charged cell) on 4 vCPUs, summing to 2.8 min.", "Our DFT code, HSE06 single point with band energies (12 atoms, 45 k-points, bands at 4 k-points): 39 s on 16 vCPUs (AMD EPYC).", "Our DFT code, r²SCAN single point with band energies, 2 runs (12 atoms, 147 k-points): 11 s (bands at 4 k-points) and 15 s (bands at 15 k-points) on 4 vCPUs.", "Our DFT code, r²SCAN DFPT Γ-point phonons, permittivity and Born charges with their ground state (12 atoms, 75 k-points, further k-points of its own for the field's response): 18 s on 16 vCPUs (AMD EPYC).", "pydefect, finite-size charge corrections, 28 runs: 2 to 3 s each on 4 vCPUs (AMD EPYC), summing to 64 s.", "Its runs, timed or not, include those on the perfect crystal, and any on an element, but not those behind its hull of competing phases."]}}